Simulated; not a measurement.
{"formula": "Sr2CuWO6", "space_group": "I4/m", "property": "dielectric response", "method": {"name": "r²SCAN finite displacements for the vibrations and the Born charges, by forces and Berry phases, and HSE06 perturbation theory for the electronic permittivity, at 0 K, in its magnetic order and averaged over that order's domains", "program": "dft", "known_error": "In our tests of this method on magnetic insulators in which HSE06 gave a value, most of them with a U, the electronic permittivity was typically 5% from the measured one (12 crystals, whose mean errors reached 10%), and the static one typically 7% (15, many measured at room temperature, whose mean errors reached 21%)."}, "notes": ["Perturbation theory here doesn't take r²SCAN with spin, so the electronic permittivity is HSE06's, on the same structure.", "The indices and the reflectance, at normal incidence, hold well below the gap and above the vibrations, and the polarisability is by Clausius and Mossotti's relation. A single permittivity is a mean over directions, and the single index and the reflectance follow from the mean electronic permittivity. The principal indices are listed lowest first, and the birefringence is their spread.", "Tensors have x along a and y in the plane of a and b, and a Born tensor is that of the atom at its site's listed position, with a row for each direction of the field. An element's sites are numbered in the structure's order.", "The listed frequencies are harmonic, at Γ and transverse, with each degenerate set given once. Stability away from Γ wasn't calculated.", "The values leave out spin–orbit coupling.", "The remaining notes are on the crystal's structure and ground state.", "r²SCAN can choose the wrong magnetic order, or give one to a crystal that really has none."], "caution": "Some of these results are doubtful; see the notes after them.", "values": {"static_permittivity": 22.7, "electronic_permittivity": 4.41, "ionic_permittivity": 18.3, "refractive_index": 2.1, "principal_refractive_indices": [2.028, 2.137, 2.137], "birefringence": 0.109, "reflectance_below_the_gap": 0.126, "electronic_polarisability_Å3_per_formula_unit": 15.8, "static_permittivity_tensor": [[22.6, 0, 0], [0, 22.6, 0], [0, 0, 22.8]], "electronic_permittivity_tensor": [[4.57, 0, 0], [0, 4.57, 0], [0, 0, 4.11]], "born_charges_e": [{"site": "Sr", "mean": 2.57, "tensor": [[2.48, -0.04, 0], [0.04, 2.48, 0], [0, 0, 2.74]]}, {"site": "Cu", "mean": 2.58, "tensor": [[2.79, 0.14, 0], [-0.14, 2.79, 0], [0, 0, 2.15]]}, {"site": "W", "mean": 7.82, "tensor": [[8.26, -0.51, 0], [0.51, 8.26, 0], [0, 0, 6.94]]}, {"site": "O1", "mean": -2.57, "tensor": [[-1.87, 0, 0], [0, -1.87, 0], [0, 0, -3.98]]}, {"site": "O2", "mean": -2.6, "tensor": [[-3.47, -1.32, 0], [-1.54, -2.66, 0], [0, 0, -1.66]]}], "infrared_active_frequencies_cm-1": [130, 146, 155, 215, 274, 305, 317, 586, 622], "permittivity_that_each_adds": [3.18, 2.99, 1.02, 3.57, 1.0, 3.07, 1.76, 0.45, 1.22], "other_optical_frequencies_cm-1": [72, 125, 143, 212, 266, 427, 453, 589, 594, 842], "highest_polar_longitudinal_frequency_cm-1": 789}, "measured": ["Measured: highest zone-centre phonon 857 cm⁻¹ (polycrystal, 295 K, Raman)."], "structure": {"cell": {"a": 5.391, "c": 8.543}, "sites": [["Sr", "4d", 0, 0.5, 0.25], ["Cu", "2a", 0, 0, 0], ["W", "2b", 0, 0, 0.5], ["O", "4e", 0, 0, 0.2753], ["O", "8h", 0.2062, 0.3, 0]], "relaxed_in": "r²SCAN", "starting_structure": "a measured one from the Crystallography Open Database"}, "ground_state": {"method": "r²SCAN", "program": "dft", "energy_above_hull_meV_per_atom": 24, "magnetic_order": "antiferromagnetic"}, "notes_on_the_results": {"notes": ["Of the 18.3 that the ions add to the mean permittivity, 3.57 comes from the vibration at 215 cm⁻¹ (kinetic energy 77% O and 21% Cu), 3.18 from that at 130 cm⁻¹ (66% Sr and 17% W) and 3.07 from that at 305 cm⁻¹ (67% O, 19% Cu and 14% W). The polar vibrations' mean frequency, weighted by what each adds and taken over inverse squares, is 188 cm⁻¹.", "The lowest optical vibration's kinetic energy is 100% O, and the highest one's 100% O.", "Where the gap without exact exchange is narrow or closed, as it is here, HSE06's electronic permittivity can be far off.", "The structure's symmetry forbids piezoelectricity.", "For comparison, the crystal was relaxed again and calculated wholly in PBEsol, with a U of 7 eV on Cu and 6.2 eV on W. Its volume there is 0.9% smaller. That gives a mean electronic permittivity of 5.35 and a static one of 24.7, with the lowest vibration at 60 cm⁻¹. That relaxation, and any run in PBEsol with phonons or Berry phases, count in this record's times, but not in its values.", "The remaining notes are on the crystal's structure and ground state.", "Learned potentials relaxed some other structures of this formula and put them higher, and DFT didn't calculate them, so one may still be lower.", "Without a U, the gap in r²SCAN of a compound with moments on an open d shell can be several times too narrow."]}, "run_times": {"this_property": ["r²SCAN finite-difference Γ-point phonons with their ground state (20 atoms, 108 k-points, spin-polarised): 49 min on 16 vCPUs (Intel Xeon).", "r²SCAN single point with Berry-phase polarisation, 31 runs (20 atoms, 196 k-points, spin-polarised): 2.1 to 4.2 min each on 16 vCPUs, summing to 99 min.", "HSE06 single point (20 atoms, 32 k-points, spin-polarised): 57 s on 16 vCPUs (AMD EPYC).", "HSE06 DFPT permittivity and Born charges with their ground state (20 atoms, 32 k-points, spin-polarised): 12 min on 32 vCPUs (AMD EPYC).", "PBEsol+U single point, 4 runs (20 atoms, spin-polarised): from 8 s (24 k-points, light settings) to 29 s (48 k-points) on 4 vCPUs, summing to 67 s.", "PBEsol+U single point (20 atoms, 168 k-points, spin-polarised): 28 s on 16 vCPUs (AMD EPYC).", "PBEsol+U search for the lowest filling of the orbitals, 2 runs (20 atoms, 12 k-points, spin-polarised, light settings): 4 to 17 s each on 4 vCPUs.", "PBEsol+U relaxation (20 atoms, 48 k-points, spin-polarised, 6 steps): 17 s on 16 vCPUs (AMD EPYC).", "PBEsol+U single point with band energies, 2 runs (20 atoms, 168 k-points, spin-polarised): 34 s (bands at 111 k-points) and 40 s (bands at 170 k-points) on 16 vCPUs (AMD EPYC).", "PBEsol+U DFPT Γ-point phonons, permittivity and Born charges with their ground state (20 atoms, 75 k-points, 144-point k-mesh for the field's response in a reduced basis, spin-polarised): 36 min on 16 vCPUs (AMD EPYC).", "Together these used 57 vCPU-hours."]}}